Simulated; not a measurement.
{"formula": "TlCrF4", "space_group": "C2/c", "property": "altermagnetism and spin splitting", "method": {"name": "r²SCAN+U (U = 1 eV on Cr)", "program": "dft", "known_error": "Its classing of a given order agreed with a second analysis for all 137 antiferromagnets in our tests, and r²SCAN overstated the largest splitting by 40% in the one metal that we set against photoemission (Yang et al., arXiv:2405.12575)."}, "notes": ["These values belong to the calculated collinear order, which may well not be the real one, and another order would have others.", "In the calculated order, spins are opposed in all of the Cr–Cr pairs at 3.69 Å and in none at 5.20 Å. The real crystal's pattern can be another.", "The remaining notes are on the crystal's structure and ground state.", "In our tests on five chlorides and bromides, the gap in r²SCAN with a U was up to 1.5 eV too narrow. We have tested no fluoride, whose gap may be several eV too narrow.", "r²SCAN+U can choose the wrong magnetic order, or give one to a crystal that really has none."], "caution": "Some of these results are doubtful; see the notes after them.", "structure": {"cell": {"a": 13.883, "b": 5.204, "c": 5.223, "beta": 111.88}, "sites": [["Tl", "4e", 0, 0.2373, 0.25], ["Cr", "4c", 0.25, 0.25, 0], ["F", "8f", 0.1082, 0.3349, 0.8392], ["F", "8f", 0.2199, 0.0582, 0.2773]], "relaxed_in": "r²SCAN+U (U = 1 eV on Cr)", "starting_structure": "a calculated one, made by putting other elements into a structure from the Materials Project or the Crystallography Open Database and relaxing it with the learned potential PET-OMat"}, "values": {"is_altermagnet": true, "largest_spin_moment_within_a_sphere_μB": 2.37, "wave_type": "d", "mean_splitting_in_the_top_1_eV_of_filled_states_eV": 0.04, "mean_splitting_in_the_bottom_1_eV_of_empty_states_eV": 0.023, "largest_splitting_in_those_filled_states_eV": 0.245, "is_clearly_below_other_sorts_of_order": false, "best_other_order_less_best_altermagnet_meV_per_magnetic_atom": 0.0}, "ground_state": {"method": "r²SCAN+U", "program": "dft", "energy_above_hull_meV_per_atom": 0, "magnetic_order": "antiferromagnetic"}, "notes_on_the_results": {"notes": ["It is an altermagnet, of d-wave type. No translation or inversion takes one spin's atoms to the other's, but a twofold rotation does. So the two spins' bands are split, with a sign that changes across two surfaces through Γ. Of the orders that were searched, the best that isn't an altermagnet lies within 0.5 meV per Cr of it, which is too close to rank. That compares the best order of each sort on the structure and k-points of the search's rougher runs, and so leaves out what each gains by relaxing. The two oppose about the same shares of the near pairs of spins, so a list of orders by those shares may show them as one. An order that alternates from cell to cell is no altermagnet. For each of the 5 distinct ways to double the cell, the one that is most like this order was also run, with no atom moved from this order's own relaxed structure. The lowest of those, which alternates across the (100) planes, lies within 0.5 meV per Cr of it, which is too close to rank. The energy that is given for the best other order counts the lowest of the doubled cells too.", "The splittings leave out spin–orbit coupling, and are between each band and the same band of the other spin at its k-point. A mean splitting is over a mesh of 1,009 k-points that is skewed to keep off the planes where symmetry allows no splitting. The largest splitting found in the top 1 eV of the filled states is 0.24 eV, between −0.28 and −0.03 eV from the valence top, at a point near k = (0.44, 0.27, 0.05). Bands are paired in order of energy, which understates a splitting where they cross. Here k is in the reciprocal axes of the conventional cell.", "The remaining notes are on the crystal's structure and ground state.", "In rougher runs, whose k-points may differ, another magnetic order lies only 2.5 meV per Cr above the one that is given, and has a gap in r²SCAN+U that is about 0.3 eV narrower."]}, "run_times": {"this_property": ["r²SCAN+U single point with band energies (12 atoms, 200 k-points, bands at 504 k-points, spin-polarised): 48 s on 16 vCPUs (Intel Xeon).", "r²SCAN+U single point, 6 runs (spin-polarised): from 14 s (12 atoms, 128 k-points) to 37 s (24 atoms, 64 k-points) on 16 vCPUs (Intel Xeon), summing to 2.5 min.", "Together these used 53 vCPU-minutes."]}}